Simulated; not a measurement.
{"formula": "ZrNbFe", "space_group": "Amm2", "property": "Bader charges", "method": {"name": "r²SCAN, with Bader's analysis of the density", "program": "our DFT code", "known_error": "In our tests on over 100 crystals, our DFT code's and VASP's mean charges of an element differed by 0.01 e in the median, and by about 0.3 e at most, in perchlorates, where our DFT code's match a calculation with all the electrons."}, "notes": ["Sites are numbered by element in the order of the structure's list, and are given only where an element's atoms differ by 0.05 e or more.", "A Bader charge is not an oxidation state: in a salt it's usually smaller, and in an alloy it also counts how the atoms share the space.", "Our own script averages the atoms' charges, and gives any maximum of the density on a bond between two like atoms of a non-metal or metalloid to those atoms.", "Electrons between the atoms, as in an electride, count as an atom's unless the density has a maximum there.", "The remaining notes are on the crystal's structure and ground state.", "r²SCAN puts the magnetic metals Cr, Fe and Co too low in energy beside many of their compounds, so one that has been made can seem unstable, most of all where that element is among its competing phases.", "r²SCAN can give a metal moments that are too large, or that the real one lacks, and can choose the wrong order."], "caution": "The crystal's structure or ground state is in some doubt; see the notes after the results.", "values": {"mean_charges_e": {"Zr": 1.19, "Nb": -0.3, "Fe": -0.9}, "charges_of_unlike_sites_e": {"Nb1": -0.24, "Nb2": -0.36, "Fe1": -1.19, "Fe2": -0.76, "Fe3": -0.83}, "mean_basin_volumes_Å3": {"Zr": 15.9, "Nb": 19.6, "Fe": 17.2}}, "structure": {"cell": {"a": 8.633, "b": 5.361, "c": 9.103}, "sites": [["Zr", "4c", 0.1977, 0, 0], ["Zr", "4c", 0.3231, 0, 0.3321], ["Nb", "4c", 0.2608, 0, 0.6606], ["Nb", "4d", 0, 0.2411, 0.2592], ["Fe", "2a", 0, 0, 0.5054], ["Fe", "2b", 0.5, 0, 0.8408], ["Fe", "4e", 0.5, 0.2383, 0.0801]], "relaxed_in": "r²SCAN", "starting_structure": "a guess, made by putting other elements into another crystal's structure, and relaxing or resizing it with learned potentials"}, "ground_state": {"method": "r²SCAN", "program": "our DFT code", "energy_above_hull_meV_per_atom": 89, "magnetic_order": "antiferromagnetic", "kind_of_order_is_decided_in_this_method": false}, "notes_on_the_results": {"notes": ["The remaining notes are on the crystal's structure and ground state.", "The magnetic order is undecided, since the lowest states are too close to rank with confidence.", "In its magnetic order, a distortion shifts atoms by up to 0.01 Å, which is averaged out in the structure that is given."]}, "run_times": {"this_property": ["Our DFT code, r²SCAN single point with Bader charges (24 atoms, 240 k-points, spin-polarised): 3.5 min on 16 vCPUs (AMD EPYC)."]}}